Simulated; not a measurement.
{"material": "AlN with B on 25% of the cation sites, with the dopants in quasi-random arrangement 2, stress-free", "series": ["AlN with 12 B on cation sites, in a cell of 48 formula units, stress-free: the dopants' arrangement changes", "AlN with 12 X on cation sites, in a cell of 48 formula units, with the dopants in quasi-random arrangement 2, stress-free: the element X changes", "AlN with n B on cation sites, in a cell of 48 formula units, with the dopants in quasi-random arrangement 2, stress-free: the number n changes"], "method": "Plane-wave PAW DFT in our DFT code, with static nuclei, in a neutral periodic cell of 48 formula units, Al36B12N48. Structures were searched with the learned potential PET-MAD, which also proposed the steps, and relaxed on r²SCAN+rVV10's forces at the k-point (¼, ¼, ¼). Values in r²SCAN, PBEsol and LDA are each relaxed again in that functional, on its own lattice, and HSE06's are single points on the r²SCAN+rVV10 structures. Energies, gaps and charges are taken on four k-points that include Γ, after a search for lower electronic states, which also tries spin in the main method, and in the others if the gap is narrow. A gap is between the last filled and the first empty level there, a defect's included. The smooth cutoff is centred at 570 eV, or 510 eV in HSE06. The cell's size and c/a are free, and it keeps its hexagonal or cubic shape. The cations are in one fixed quasi-random arrangement. Coordinations are Hoppe's effective ones, with their weighted bond lengths. The layered structure is the wurtzite's own cell, relaxed with each column's mean buckling held at zero, so it needn't be a minimum. Rock salt and zinc blende have a quasi-random arrangement of their own. Two cells' levels are lined up by the mean electrostatic potential at their N atoms. There is no vibrational, surface or interface energy.", "known_errors": ["The checks against measurements give mean differences, for r²SCAN+rVV10 unless another method is named. Our marks were set beforehand. A value's is in brackets, and changes between compositions or stresses have to be within 50% of their size, with 80% going the right way.", "The lattice constant a, against AlScN and GaScN films: 0.8% off on 13 values (mark 1%); the changes are 31% off; 9 of 9 go the right way. This met our marks.", "The ratio c/a, against AlScN, AlBN, GaScN and ZnMgO films: 0.9% off on 20 values (mark 1.5%); the changes are 33% off; 12 of 12 go the right way. This met our marks.", "The HSE06 gap, against AlScN, AlBN, AlYN and ZnMgO films: 12% off on 13 values (mark 10%); the changes are 39% off; 7 of 8 go the right way. This missed our marks.", "The dopant's share past which rock salt is lower than wurtzite, against where it first appears in films: 33% off on 4 values (mark 25%). This missed our marks. It's 49% against 35 to 40% in AlScN, 37% against 58% in ZnMgO, and 19% against 30% in AlCrN.", "Other dopants weren't checked, nor the effects of vacancies or strain.", "VASP's r²SCAN+rVV10 differs by 1% on 7 energies (of 339 meV per formula unit on average).", "In undoped crystals, on 33 energies (of 350 meV per formula unit on average), the differences from the RPA are 3% for r²SCAN+rVV10, 5% for r²SCAN, 9% for PBEsol, 6% for LDA and 4% for HSE06.", "A doped cell's stress-free phases are searched twice, the second time harder. So a lower form may remain.", "Another quasi-random arrangement of the dopants changed 36 energies between phases by 5% on average, and 27 meV per formula unit at most."], "energy_over_the_wurtzite_phase_meV_per_formula_unit": {"layered hexagonal (held flat)": {"r²SCAN+rVV10": 323.5, "r²SCAN": 320.7, "PBEsol": 311.2, "LDA": 322.5, "HSE06": 325.7, "methods_agree_on_the_sign": "yes"}, "rock salt": {"r²SCAN+rVV10": 426.3, "r²SCAN": 443.0, "PBEsol": 378.6, "LDA": 385.6, "HSE06": 426.8, "methods_agree_on_the_sign": "yes"}, "zinc blende": {"r²SCAN+rVV10": 32.8, "r²SCAN": 33.1, "PBEsol": 30.9, "LDA": 30.8, "HSE06": 36.4, "methods_agree_on_the_sign": "yes"}}, "lowest_of_these": {"r²SCAN+rVV10": "wurtzite", "r²SCAN": "wurtzite", "PBEsol": "wurtzite", "LDA": "wurtzite", "HSE06": "wurtzite"}, "changes": {"from": "AlN with B on 25% of the cation sites, stress-free", "the wurtzite phase's own energy, in meV per formula unit": {"r²SCAN+rVV10": 1.6, "r²SCAN": 2.4, "PBEsol": 0.2, "LDA": -0.6, "HSE06": 1.9, "methods_agree_on_the_sign": "too close to tell"}, "the layered hexagonal (held flat) phase's energy over the wurtzite phase's, in meV per formula unit": {"r²SCAN+rVV10": 32.4, "r²SCAN": 32.9, "PBEsol": 30.6, "LDA": 31.6, "HSE06": 31.9, "methods_agree_on_the_sign": "yes"}, "the zinc blende phase's energy over the wurtzite phase's, in meV per formula unit": {"r²SCAN+rVV10": -11.0, "r²SCAN": -11.5, "PBEsol": -10.4, "LDA": -9.6, "HSE06": -12.1, "methods_agree_on_the_sign": "yes"}, "the wurtzite phase's gap, in eV": {"r²SCAN+rVV10": 0.76, "r²SCAN": 0.77, "PBEsol": 0.67, "LDA": 0.79, "HSE06": 0.79, "methods_agree_on_the_sign": "yes"}, "the wurtzite phase's last filled and first empty levels, in eV": {"HSE06": [-0.52, 0.27]}}, "phases": {"wurtzite": {"search": "PET-MAD relaxed 51 starts, of which 51 kept this phase, and r²SCAN+rVV10 refined 2.", "r²SCAN+rVV10": {"a_A": 2.976, "c_A": 4.771, "c_over_a": 1.603, "mean_u": 0.3811, "least_and_most_buckling_of_a_column_A": [0.46, 0.76], "volume_per_cation_site_A3": 18.3, "by_element": {"Al": {"coordination": 4.0, "bond_A": 1.87, "bader_charge_e": 2.5}, "B": {"coordination": 3.9, "bond_A": 1.644, "bader_charge_e": 2.19}, "N": {"coordination": 3.6, "bond_A": 1.78, "bader_charge_e": -2.42}}}, "r²SCAN": {"a_A": 2.979, "c_A": 4.776}, "PBEsol": {"a_A": 2.981, "c_A": 4.775}, "LDA": {"a_A": 2.958, "c_A": 4.739}, "gap_eV": {"r²SCAN+rVV10": 5.2, "r²SCAN": 5.22, "PBEsol": 4.45, "LDA": 4.61, "HSE06": 5.98}}, "layered hexagonal (held flat)": {"r²SCAN+rVV10": {"a_A": 3.054, "c_A": 4.6, "c_over_a": 1.506, "mean_u": 0.5, "least_and_most_buckling_of_a_column_A": [0.0, 0.0], "volume_per_cation_site_A3": 18.58, "by_element": {"Al": {"coordination": 3.7, "bond_A": 1.874, "bader_charge_e": 2.51}, "B": {"coordination": 3.0, "bond_A": 1.534, "bader_charge_e": 2.25}, "N": {"coordination": 2.7, "bond_A": 1.699, "bader_charge_e": -2.45}}}, "r²SCAN": {"a_A": 3.048, "c_A": 4.674}, "PBEsol": {"a_A": 3.068, "c_A": 4.561}, "LDA": {"a_A": 3.048, "c_A": 4.501}, "gap_eV": {"r²SCAN+rVV10": 3.72, "r²SCAN": 3.68, "PBEsol": 3.09, "LDA": 3.19, "HSE06": 4.47}, "last_filled_and_first_empty_levels'_shifts_from_the_wurtzite_phase_eV": {"HSE06": [0.89, -0.61]}}, "rock salt": {"search": "PET-MAD relaxed 43 starts, of which 19 kept this phase, and r²SCAN+rVV10 refined 3.", "r²SCAN+rVV10": {"a_A": 4.049, "volume_per_cation_site_A3": 16.59, "by_element": {"Al": {"coordination": 5.4, "bond_A": 2.002, "bader_charge_e": 2.54}, "B": {"coordination": 2.9, "bond_A": 1.479, "bader_charge_e": 2.27}, "N": {"coordination": 3.1, "bond_A": 1.705, "bader_charge_e": -2.47}}}, "r²SCAN": {"a_A": 4.056}, "PBEsol": {"a_A": 4.056}, "LDA": {"a_A": 4.021}, "gap_eV": {"r²SCAN+rVV10": 3.47, "r²SCAN": 3.52, "PBEsol": 2.83, "LDA": 2.8, "HSE06": 4.24}, "last_filled_and_first_empty_levels'_shifts_from_the_wurtzite_phase_eV": {"HSE06": [0.61, -1.13]}}, "zinc blende": {"search": "PET-MAD relaxed 51 starts, of which 51 kept this phase, and r²SCAN+rVV10 refined 2.", "r²SCAN+rVV10": {"a_A": 4.186, "volume_per_cation_site_A3": 18.34, "by_element": {"Al": {"coordination": 4.0, "bond_A": 1.871, "bader_charge_e": 2.49}, "B": {"coordination": 3.9, "bond_A": 1.641, "bader_charge_e": 2.19}, "N": {"coordination": 3.6, "bond_A": 1.782, "bader_charge_e": -2.41}}}, "r²SCAN": {"a_A": 4.191}, "PBEsol": {"a_A": 4.192}, "LDA": {"a_A": 4.16}, "gap_eV": {"r²SCAN+rVV10": 3.64, "r²SCAN": 3.67, "PBEsol": 2.94, "LDA": 2.99, "HSE06": 4.31}, "last_filled_and_first_empty_levels'_shifts_from_the_wurtzite_phase_eV": {"HSE06": [-0.07, -1.74]}}}, "r²SCAN+rVV10_structure_of_the_wurtzite_phase": {"cell_A": [[8.928, 0.0, 0.0], [0.0, 10.309, 0.0], [0.0, 0.0, 9.542]], "fractional_positions": {"Al": "0.0030 0.9996 0.0068; 0.1769 0.2502 0.9994; 0.9951 0.1637 0.2534; 0.1702 0.4160 0.2358; 0.0032 0.9981 0.4943; 0.1753 0.2444 0.5001; 0.9952 0.1643 0.7497; 0.1710 0.4189 0.7609; 0.1801 0.7445 0.9994; 0.9991 0.6731 0.2477; 0.1746 0.9173 0.2498; 0.0021 0.4994 0.4995; 0.1781 0.7528 0.5035; 0.9936 0.6622 0.7554; 0.1763 0.9172 0.7506; 0.3417 0.1629 0.2429; 0.5015 0.2446 0.4967; 0.3496 0.1554 0.7537; 0.4984 0.4152 0.7566; 0.3471 0.6631 0.2436; 0.5040 0.9116 0.2453; 0.3383 0.5011 0.4919; 0.3493 0.6667 0.7521; 0.6551 0.9998 0.9911; 0.8302 0.2571 0.9941; 0.6672 0.1657 0.2434; 0.8269 0.4191 0.2451; 0.6564 0.9973 0.5048; 0.8247 0.2513 0.5066; 0.8257 0.4237 0.7552; 0.6523 0.5049 0.9973; 0.8248 0.7518 0.0003; 0.6593 0.6718 0.2478; 0.6537 0.5091 0.4982; 0.8241 0.7517 0.5003; 0.8221 0.9179 0.7513", "B": "0.9994 0.5097 0.0103; 0.3407 0.9934 0.9993; 0.4951 0.2504 0.0034; 0.5005 0.4149 0.2396; 0.3428 0.9883 0.5039; 0.3411 0.4938 0.0108; 0.4962 0.7448 0.9925; 0.4999 0.7575 0.5040; 0.4975 0.9159 0.7483; 0.6535 0.1717 0.7592; 0.8299 0.9166 0.2533; 0.6574 0.6794 0.7506", "N": "0.9846 0.9876 0.2042; 0.1675 0.2427 0.1930; 0.9975 0.1707 0.4483; 0.1695 0.4160 0.4321; 0.9982 0.9937 0.6892; 0.1752 0.2459 0.6983; 0.0019 0.1688 0.9430; 0.1741 0.4344 0.9598; 0.9971 0.5049 0.1752; 0.1748 0.7471 0.1937; 0.0017 0.6711 0.4438; 0.1902 0.9254 0.4478; 0.0000 0.4939 0.6916; 0.1689 0.7454 0.7002; 0.9994 0.6545 0.9526; 0.1875 0.9256 0.9480; 0.3424 0.9971 0.1660; 0.5030 0.2638 0.1745; 0.3407 0.1401 0.4438; 0.4975 0.4102 0.4133; 0.3546 0.9859 0.6775; 0.5183 0.2459 0.6931; 0.3534 0.1549 0.9514; 0.4772 0.4031 0.9501; 0.3540 0.4895 0.1791; 0.5029 0.7514 0.1586; 0.3567 0.6761 0.4451; 0.4846 0.9053 0.4464; 0.3366 0.4986 0.6849; 0.5162 0.7644 0.6841; 0.3552 0.6515 0.9502; 0.4805 0.9056 0.9272; 0.6820 0.9913 0.1916; 0.8333 0.2514 0.1872; 0.6663 0.1622 0.4356; 0.8264 0.4228 0.4424; 0.6463 0.0096 0.7071; 0.8076 0.2433 0.7062; 0.6450 0.1808 0.9334; 0.8473 0.4349 0.9507; 0.6468 0.4967 0.1935; 0.8292 0.7664 0.1979; 0.6415 0.6828 0.4426; 0.8292 0.9178 0.4261; 0.6572 0.5239 0.7002; 0.8116 0.7430 0.6990; 0.6439 0.6795 0.9256; 0.8338 0.9198 0.9408"}}, "run_times": ["one phase's search with PET-MAD, and its r²SCAN+rVV10 relaxations in our DFT code, 6 runs (96 atoms): 139 to 444 s each on 4 vCPUs (AMD EPYC).", "one route's r²SCAN+rVV10 relaxations and elastic bands in our DFT code, with starts and steps from PET-MAD (96 atoms): 809 s on 4 vCPUs (AMD EPYC).", "r²SCAN+rVV10 single points in our DFT code, with a search for lower electronic states and Bader charges (96 atoms): 209 s on 16 vCPUs (Intel Xeon).", "the phases, bands and saddle relaxed again in r²SCAN, in our DFT code, with steps from PET-MAD (96 atoms): 509 s on 8 vCPUs (AMD EPYC 9755).", "r²SCAN single points in our DFT code, with a search for lower electronic states (96 atoms): 95 s on 16 vCPUs (Intel Xeon).", "the phases, bands and saddle relaxed again in PBEsol, in our DFT code, with steps from PET-MAD (96 atoms): 892 s on 8 vCPUs (Intel Xeon).", "PBEsol single points in our DFT code, with a search for lower electronic states (96 atoms): 41 s on 16 vCPUs (AMD EPYC).", "the phases, bands and saddle relaxed again in LDA, in our DFT code, with steps from PET-MAD (96 atoms): 331 s on 8 vCPUs (AMD EPYC).", "LDA single points in our DFT code, with a search for lower electronic states (96 atoms): 24 s on 16 vCPUs (AMD EPYC).", "HSE06 single points in our DFT code, with a search for lower electronic states (96 atoms): 791 s on 16 vCPUs (Intel Xeon 6975P-C)."]}